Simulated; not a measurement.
{"formula": "Ba6Mg5Ag", "space_group": "Cmmm", "property": "electric field gradients and quadrupole couplings", "method": {"name": "r²SCAN", "program": "dft", "known_error": "In our tests on 74 crystals, 83 quadrupole couplings of various elements lay typically 10% from the measured ones, and within 25% four times in five, though small ones can be far off."}, "notes": ["The gradients are for atoms at rest. Vzz is the tensor's principal value of largest size. A coupling is the size of eQVzz/h, for the isotope's tabulated quadrupole moment Q (Stone, IAEA, INDC(NDS)-0833, 2021). A site's number counts its element's sites in the structure's order."], "caution": "Some of these results are doubtful; see the notes after them.", "structure": {"cell": {"a": 6.106, "b": 18.374, "c": 8.675}, "sites": [["Ba", "4k", 0, 0, 0.2615], ["Ba", "8n", 0, 0.3409, 0.2557], ["Mg", "2b", 0.5, 0, 0], ["Mg", "4i", 0, 0.1695, 0], ["Mg", "4j", 0, 0.1798, 0.5], ["Ag", "2c", 0.5, 0, 0.5]], "relaxed_in": "r²SCAN", "starting_structure": "a calculated one from the Alexandria database"}, "values": {"sites": {"Ba1": {"Vzz_1e21_V_per_m2": -0.87, "asymmetry": 0.46, "isotope": "137Ba", "quadrupole_coupling_size_MHz": 4.99, "highest_NQR_line_MHz": 2.58}, "Ba2": {"Vzz_1e21_V_per_m2": 0.6, "asymmetry": 0.11, "isotope": "137Ba", "quadrupole_coupling_size_MHz": 3.44, "highest_NQR_line_MHz": 1.72}, "Mg1": {"Vzz_1e21_V_per_m2": -0.37, "asymmetry": 0.28, "Vzz_axis": "along a", "isotope": "25Mg", "quadrupole_coupling_size_MHz": 1.8, "highest_NQR_line_MHz": 0.53}, "Mg2": {"Vzz_1e21_V_per_m2": -0.13, "asymmetry": 0.71, "Vzz_axis": "along b", "isotope": "25Mg", "quadrupole_coupling_size_MHz": 0.614, "highest_NQR_line_MHz": 0.171}, "Mg3": {"Vzz_1e21_V_per_m2": 0.22, "asymmetry": 0.12, "Vzz_axis": "along c", "isotope": "25Mg", "quadrupole_coupling_size_MHz": 1.07, "highest_NQR_line_MHz": 0.319}, "Ag": {"Vzz_1e21_V_per_m2": 2.26, "asymmetry": 0.67}}}, "ground_state": {"method": "r²SCAN", "program": "dft", "energy_above_hull_meV_per_atom": 35, "magnetic_order": "none"}, "notes_on_the_results": {"notes": ["At Mg2, a coarser mesh of k-points changes the gradient by 12%.", "At Ba1, Ba2 and Ag, a coarser mesh of k-points may change the gradient by up to a quarter, or by 0.04 × 10²¹ V/m² where it is small."]}, "run_times": {"this_property": ["r²SCAN single point with electric field gradients, 2 runs (12 atoms): 13 s (192 k-points) and 20 s (384 k-points) on 16 vCPUs (AMD EPYC)."]}}